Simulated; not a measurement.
{"formula": "Sr3CoFe2O9", "space_group": "C2/m", "property": "electric field gradients and quadrupole couplings", "method": {"name": "r²SCAN+U (U = 2.3 eV on Co and 2.5 eV on Fe)", "program": "dft", "known_error": "In our tests on 74 crystals, none a known magnet or with a U, 83 quadrupole couplings lay typically 10% from the measured ones, but small ones can be far off, and in four salts with nearly degenerate d orbitals Fe's Mössbauer splittings were mostly 1.6 to 3 times too large."}, "notes": ["The gradients are for atoms at rest. Vzz is the tensor's principal value of largest size. A coupling is the size of eQVzz/h, for the isotope's tabulated quadrupole moment Q (Stone, IAEA, INDC(NDS)-0833, 2021). A site's number counts its element's sites in the structure's order.", "The gradients are those of the magnetic state, whose order, uneven filling of the orbitals or slight distortion can give a site a gradient or an asymmetry that the structure's symmetry forbids. Where it makes a site's atoms differ, the largest is given. An NQR line leaves out the hyperfine field of that order, which would split it.", "The remaining notes are on the crystal's structure and ground state.", "r²SCAN+U can choose the wrong magnetic order, or give one to a crystal that really has none.", "With a U, an order of the d orbitals can distort a crystal far more than it really does."], "caution": "The crystal's structure or ground state is in some doubt; see the notes after the results.", "structure": {"cell": {"a": 9.408, "b": 5.467, "c": 6.664, "beta": 90.92}, "sites": [["Sr", "2a", 0, 0, 0], ["Sr", "4i", 0.3348, 0, 0.3335], ["Co", "2c", 0, 0, 0.5], ["Fe", "4i", 0.3336, 0, 0.8335], ["O", "2b", 0, 0.5, 0], ["O", "4e", 0.25, 0.25, 0], ["O", "4i", 0.1528, 0, 0.6656], ["O", "8j", 0.092, 0.2579, 0.331]], "relaxed_in": "r²SCAN+U (U = 2.3 eV on Co and 2.5 eV on Fe)", "starting_structure": "a calculated one from the Alexandria database"}, "values": {"sites": {"Sr1": {"Vzz_1e21_V_per_m2": -0.9, "asymmetry": 0.45, "isotope": "87Sr", "quadrupole_coupling_size_MHz": 6.67, "highest_NQR_line_MHz": 1.09}, "Sr2": {"Vzz_1e21_V_per_m2": -1.25, "asymmetry": 0.6, "isotope": "87Sr", "quadrupole_coupling_size_MHz": 9.23, "highest_NQR_line_MHz": 1.49}, "Co": {"Vzz_1e21_V_per_m2": 8.9, "asymmetry": 0.05, "Vzz_axis": "towards a neighbouring O", "isotope": "59Co", "quadrupole_coupling_size_MHz": 90.4, "highest_NQR_line_MHz": 19.4}, "Fe": {"Vzz_1e21_V_per_m2": 2.53, "asymmetry": 0.0}, "O1": {"Vzz_1e21_V_per_m2": 15.0, "asymmetry": 0.0, "isotope": "17O", "quadrupole_coupling_size_MHz": 9.28, "highest_NQR_line_MHz": 2.78}, "O2": {"Vzz_1e21_V_per_m2": 12.0, "asymmetry": 0.15, "isotope": "17O", "quadrupole_coupling_size_MHz": 7.42, "highest_NQR_line_MHz": 2.21}, "O3": {"Vzz_1e21_V_per_m2": 9.41, "asymmetry": 0.0, "isotope": "17O", "quadrupole_coupling_size_MHz": 5.83, "highest_NQR_line_MHz": 1.75}, "O4": {"Vzz_1e21_V_per_m2": 13.8, "asymmetry": 0.13, "isotope": "17O", "quadrupole_coupling_size_MHz": 8.52, "highest_NQR_line_MHz": 2.55}}}, "ground_state": {"method": "r²SCAN+U", "program": "dft", "energy_above_hull_meV_per_atom": 21, "magnetic_order": "ferromagnetic"}, "notes_on_the_results": {"notes": ["By Löwdin's projections, Co's d orbitals hold 6.92 electrons, and dxy + dx²−y² − (dxz + dyz)/2 − dz² is +0.61, with z along the axis of Vzz. These counts move charge from anions to cations, so they compare only between sites with like neighbours, and to about 0.03 electron. A positive imbalance makes Vzz more positive, but uneven p orbitals, which aren't counted, often outweigh it.", "At Sr1, Sr2, Fe, O1, O2, O3 and O4, a coarser mesh of k-points may change the gradient by up to a quarter, or by 0.04 × 10²¹ V/m² where it is small.", "The remaining notes are on the crystal's structure and ground state.", "The crystal's relaxation began in space group P-3m1 with 15 atoms in the primitive cell, and didn't keep that symmetry.", "The electrons with a U may settle in several states, and this is the lowest that a search found in this cell.", "The crystal comes out as a metal with its U, which suits insulators: a U favours moments, and an order of charges or orbitals that would open a gap can be missed."]}, "run_times": {"this_property": ["r²SCAN+U single point with electric field gradients, 2 runs (15 atoms, spin-polarised): 41 s (486 k-points) and 92 s (1,152 k-points) on 16 vCPUs (AMD EPYC).", "r²SCAN+U single point (15 atoms, 576 k-points, spin-polarised): 65 s on 16 vCPUs (AMD EPYC).", "Together these used 53 vCPU-minutes."]}}